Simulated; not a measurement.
{"formula": "Mg8Ni2In3", "space_group": "Cmmm", "property": "relaxed structure and formation energy", "method": {"name": "r²SCAN", "program": "dft", "known_error": "On alloys and other crystals with few anions or none in our tests, it missed measured formation enthalpies by 0.05 eV per atom and volumes by 1.5% on average. Its competing phases and elements may have used any of our builds. Put on one zero, their energies agreed within 0.13 meV per atom in nine of ten, but about one magnetic run in fifty ended in another state."}, "notes": ["A learned potential took the relaxation's first steps, and DFT finished it. No distortion of lower symmetry was looked for, except any that an order of spins or orbitals brings, so the crystal may be unstable against one.", "The hull is built from a list of measured and predicted phases of these elements, in the same method. Most of those were relaxed by a learned potential and then loosely by DFT, which in a few left the potential's cell as it was.", "In our tests the cohesive energies of 22 transition metals missed by 0.4 eV per atom on average, and a compound carries its elements' errors in proportion.", "The states at the Fermi level are averaged over about 0.1 eV.", "A label such as Mg1 counts that element's sites, in the structure's order.", "The formation energy is relative to hcp Mg, ferromagnetic fcc Ni and tetragonal In.", "Our list of phases has no other structure of this formula, so none was compared."], "values": {"formation_energy_eV_per_atom": -0.037, "energy_above_hull_meV_per_atom": 109, "cohesive_energy_eV_per_atom": 2.36, "band_gap_eV": 0.0, "states_at_fermi_level_per_eV_per_atom": 0.37, "unenhanced_sommerfeld_coefficient_mJ_per_K2_per_mol_of_atoms": 0.88, "density_g_per_cm3": 3.97, "volume_Å3_per_atom": 21.12, "magnetic_order": "none", "dimensions_of_bonding": 3, "is_polar": false, "nearest_neighbours_Å": {"Mg–Ni": 2.57, "Mg–Mg": 2.73, "Mg–In": 2.91}, "neighbours": {"Mg1": "5 Mg (1 at 2.73 and 4 at 3.00 Å), 2 Ni at 2.74 Å and 2 In at 3.00 Å", "Mg2": "2 Ni at 2.68 Å, 5 Mg (1 at 2.73 and 4 at 3.35 Å) and 4 In (2 at 2.91 and 2 at 3.12 Å)", "Mg3": "2 Ni at 2.57 and 2.66 Å (110° apart), 5 Mg (2 at 3.00, 1 at 3.01 and 2 at 3.35 Å) and 3 In (2 at 3.11 and 1 at 3.12 Å)", "Ni": "8 Mg at 2.57 to 2.74 Å and 1 In at 3.03 Å", "In1": "8 Mg (4 at 2.91 and 4 at 3.12 Å), 2 Ni at 3.03 Å and 4 In at 3.50 Å", "In2": "8 Mg (2 at 3.00, 4 at 3.11 and 2 at 3.12 Å) and 3 In (1 at 3.16 and 2 at 3.50 Å)"}, "lowest_mixture_of_other_formulas": [{"formula": "Mg4NiIn", "space_group": "Immm", "share_of_atoms": 0.462, "formation_energy_eV_per_atom": -0.132, "structure_is_from": "Alexandria"}, {"formula": "Mg3In", "space_group": "Pm-3m", "share_of_atoms": 0.308, "formation_energy_eV_per_atom": -0.111, "structure_is_from": "the Materials Project"}, {"formula": "MgNiIn", "space_group": "Fddd", "share_of_atoms": 0.231, "formation_energy_eV_per_atom": -0.218, "structure_is_from": "Alexandria"}], "energy_above_that_mixture_meV_per_atom": 109}, "structure": {"cell": {"a": 8.363, "b": 14.03, "c": 4.681}, "sites": [["Mg", "4i", 0, 0.1821, 0], ["Mg", "4i", 0, 0.377, 0], ["Mg", "8q", 0.2162, 0.1447, 0.5], ["Ni", "4j", 0, 0.2842, 0.5], ["In", "2c", 0.5, 0, 0.5], ["In", "4g", 0.1887, 0, 0]], "relaxed_in": "r²SCAN", "before_relaxation": {"source": "a calculated one from the Alexandria database", "space_group": "Cmmm", "cell": {"a": 8.405, "b": 14.207, "c": 4.71}, "sites": [["Mg", "4i", 0, 0.1833, 0], ["Mg", "4i", 0, 0.3767, 0], ["Mg", "8q", 0.2146, 0.1453, 0.5], ["Ni", "4j", 0, 0.2851, 0.5], ["In", "2c", 0.5, 0, 0.5], ["In", "4g", 0.1873, 0, 0]]}}, "notes_on_the_results": {"notes": ["No lower state came from starting with parallel or opposed spins."]}, "run_times": {"relaxation_and_ground_state": ["The learned potential PET-OMat, first guess at the structure, which DFT may not use (13 atoms): 9 s on 4 vCPUs (Intel Xeon).", "r²SCAN single point, 8 runs (13 atoms): from 19 s (120 k-points, light settings) to 56 s (120 k-points, spin-polarised, light settings) on 4 vCPUs (Intel Xeon), summing to 4.1 min.", "r²SCAN single point, 5 runs: from 9 s (13 atoms, 324 k-points) to 28 s (26 atoms, 60 k-points, spin-polarised, light settings) on 16 vCPUs, summing to 78 s.", "r²SCAN relaxation (13 atoms, 144 k-points, 5 steps): 10 s on 16 vCPUs (AMD EPYC).", "r²SCAN single point with band energies (13 atoms, 180 k-points, bands at 139 k-points): 12 s on 16 vCPUs (AMD EPYC).", "Together these used 44 vCPU-minutes."]}}